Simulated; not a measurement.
{"material": "amorphous Fe₆₅B₁₇P₁₃Zr₅", "nominal_atomic_percent": {"B": 17.0, "Fe": 65.0, "P": 13.0, "Zr": 5.0}, "how_its_cells_were_made": "The learned potential PET-OMat-S 1.0 cooled 4 melts of about 100 atoms (starting temperature 2400 to 2700 K) at 67 to 74 K/ps, with its pressure corrected to DFT's, to 45% of their starting temperature, and then to 300 K in a few ps. VASP, in r²SCAN at one k-point, with collinear spin from a ferromagnetic start, then relaxed each glass's atoms and volume at 0 K. So fast a quench leaves more disorder than a real glass has, and the composition may really crystallise or unmix.", "cell": "Number 4 of 4. One cell's values scatter about the glass's.", "atoms_in_the_cell": {"B": 17, "Fe": 65, "P": 13, "Zr": 5}, "structure": {"method": "A learned potential's quench, relaxed in r²SCAN by VASP.", "cubic_cell_side_angstrom": 10.363, "positions_angstrom": {"B": [[0.04, 1.04, 5.38], [4.96, 2.49, 3.33], [7.19, 0.65, 4.66], [1.76, 9.43, 2.04], [3.58, 5.69, 3.25], [6.38, 0.46, 1.73], [7.57, 9.76, 0.88], [2.28, 3.58, 5.33], [6.36, 0.47, 8.0], [6.98, 3.19, 9.64], [0.45, 4.53, 2.85], [7.0, 1.6, 9.06], [3.77, 1.39, 7.02], [7.51, 4.03, 3.64], [3.5, 0.32, 5.73], [3.59, 1.47, 2.97], [4.54, 8.83, 3.48]], "Fe": [[3.02, 3.52, 2.98], [5.55, 0.72, 6.14], [6.92, 9.17, 6.8], [1.61, 5.24, 4.29], [8.18, 7.17, 5.49], [3.88, 2.26, 5.0], [6.87, 5.11, 5.39], [3.0, 7.28, 4.54], [6.78, 4.08, 1.16], [0.25, 3.27, 6.04], [2.32, 9.48, 0.02], [5.38, 6.84, 3.81], [4.03, 4.89, 5.19], [6.1, 8.68, 2.06], [5.44, 4.43, 3.19], [3.2, 6.42, 10.33], [9.89, 5.83, 1.54], [1.89, 1.62, 6.06], [5.0, 2.21, 1.24], [9.03, 9.71, 5.25], [5.87, 0.06, 10.17], [9.05, 4.19, 10.18], [1.51, 7.26, 8.47], [6.55, 3.12, 7.51], [7.1, 5.26, 9.05], [1.92, 1.25, 1.73], [8.67, 8.09, 1.31], [5.55, 6.35, 1.08], [2.77, 10.01, 3.78], [0.97, 7.67, 0.67], [6.36, 2.69, 4.99], [3.4, 3.42, 7.23], [1.83, 5.29, 6.64], [1.99, 5.58, 1.84], [5.03, 6.72, 8.71], [5.36, 0.49, 3.61], [10.17, 9.89, 1.09], [6.49, 8.99, 4.54], [2.79, 3.21, 10.24], [0.86, 5.36, 9.89], [0.75, 3.42, 1.11], [9.02, 3.68, 2.35], [4.85, 1.87, 8.71], [7.92, 1.59, 0.57], [8.16, 10.32, 2.85], [3.25, 7.74, 2.13], [8.86, 1.98, 4.3], [4.04, 10.1, 1.72], [8.03, 1.11, 6.57], [7.63, 6.01, 2.96], [0.42, 0.17, 3.54], [8.83, 2.57, 8.44], [0.94, 3.26, 8.5], [6.98, 2.18, 2.76], [4.38, 8.95, 5.47], [9.71, 8.26, 7.31], [5.56, 7.05, 6.32], [0.88, 2.65, 3.79], [9.34, 7.05, 9.56], [4.92, 4.27, 9.41], [6.78, 7.98, 9.98], [10.34, 0.86, 7.43], [2.22, 1.08, 8.4], [9.4, 4.97, 4.46], [0.19, 1.49, 9.96]], "P": [[0.69, 9.51, 8.88], [2.7, 4.97, 8.68], [3.48, 1.03, 10.24], [8.33, 3.4, 6.09], [3.32, 7.34, 6.87], [4.15, 4.6, 1.25], [9.81, 1.62, 2.0], [7.79, 6.12, 0.67], [8.18, 8.16, 3.47], [7.66, 7.32, 7.87], [0.29, 6.8, 5.71], [5.28, 4.89, 7.15], [4.57, 8.32, 0.19]], "Zr": [[0.39, 7.85, 3.35], [4.29, 9.45, 8.14], [8.45, 9.93, 9.0], [1.52, 9.27, 6.17], [9.44, 5.32, 7.5]]}}, "density": {"method": "The volume that VASP's r²SCAN gave after the learned potential's quench.", "known_error": "Against 31 measured amorphous metals it was 3% high on average, and its root-mean-square error in a change was 9%.", "g_per_cm3": 6.97}}